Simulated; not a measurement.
{"formula": "Ti3Fe2Be", "space_group": "P4/mmm", "property": "Bader charges", "method": {"name": "r²SCAN, with Bader's analysis of the density", "program": "our DFT code", "known_error": "In our tests on over 100 crystals, our DFT code's and VASP's mean charges of an element differed by 0.01 e in the median, and by about 0.3 e at most, in perchlorates, where our DFT code's match a calculation with all the electrons."}, "notes": ["Sites are numbered by element in the order of the structure's list, and are given only where an element's atoms differ by 0.05 e or more.", "A Bader charge is not an oxidation state: in a salt it's usually smaller, and in an alloy it also counts how the atoms share the space.", "Our own script averages the atoms' charges, and gives any maximum of the density on a bond between two like atoms of a non-metal or metalloid to those atoms.", "Electrons between the atoms, as in an electride, count as an atom's unless the density has a maximum there.", "The remaining notes are on the crystal's structure and ground state.", "r²SCAN puts the magnetic metals Cr, Fe and Co too low in energy beside many of their compounds, so one that has been made can seem unstable, most of all where that element is among its competing phases."], "structure": {"cell": {"a": 2.944, "c": 8.749}, "sites": [["Ti", "1a", 0, 0, 0], ["Ti", "2g", 0, 0, 0.3341], ["Fe", "2h", 0.5, 0.5, 0.1689], ["Be", "1d", 0.5, 0.5, 0.5]], "relaxed_in": "r²SCAN", "starting_structure": "a calculated one from the Alexandria database"}, "values": {"mean_charges_e": {"Ti": 1.22, "Fe": -1.45, "Be": -0.75}, "charges_of_unlike_sites_e": {"Ti1": 1.31, "Ti2": 1.17}, "mean_basin_volumes_Å3": {"Ti": 10.1, "Fe": 16.7, "Be": 12.3}}, "ground_state": {"method": "r²SCAN", "program": "our DFT code", "energy_above_hull_meV_per_atom": 6, "magnetic_order": "none"}, "run_times": {"this_property": ["Our DFT code, r²SCAN single point with Bader charges (6 atoms, 1,152 k-points): 26 s on 4 vCPUs (Intel Xeon)."]}}